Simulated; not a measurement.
{"formula": "Rb2Hg(CN)4", "space_group": "Fd-3m", "property": "band gap", "method": {"name": "HSE06, without phonons or spin–orbit coupling, but for the values that name the coupling", "program": "dft"}, "notes": ["The change that spin–orbit coupling makes to the gap is from HSE06 made self-consistent with it."], "caution": "The crystal's structure or ground state is in some doubt; see the notes after the results.", "values": {"band_gap_eV": 7.44, "gap_type": "indirect", "valence_top_at": "X", "conduction_bottom_at": "Γ", "least_direct_gap_eV": 7.49, "least_direct_gap_at": "Γ", "band_gap_with_spin_orbit_eV": 7.41, "least_direct_gap_with_spin_orbit_eV": 7.46}, "structure": {"origin_choice": 2, "cell": {"a": 13.108}, "sites": [["Rb", "16c", 0, 0, 0], ["Hg", "8b", 0.375, 0.375, 0.375], ["C", "32e", 0.2785, 0.2785, 0.2785], ["N", "32e", 0.2274, 0.2274, 0.2274]], "relaxed_in": "r²SCAN+rVV10", "starting_structure": "a calculated one from the Materials Cloud three-dimensional crystals database, as copied in the data set Massive Atomic Diversity"}, "ground_state": {"method": "r²SCAN+rVV10", "program": "dft", "energy_above_hull_meV_per_atom": 289, "band_gap_eV": 6.34, "band_gap_with_spin_orbit_eV": 6.31, "magnetic_order": "none"}, "notes_on_the_results": {"notes": ["The remaining notes are on the crystal's structure and ground state.", "Another structure of this formula, one from the Materials Project in space group R-3c, lies 5 meV per atom below the crystal."], "on_the_method": {"known_error": "In our tests on 19 crystals other than halides to which it gave over 6 eV, HSE06 missed the measured gap, mostly an edge of absorption, by 0.65 eV on average, and was usually too narrow."}}, "run_times": {"this_property": ["HSE06 single point with band energies, 2 runs (22 atoms, 2×2×2 k-mesh, bands at 1 k-point): 9 to 10 s each on 16 vCPUs (AMD EPYC).", "HSE06+SOC single point with band energies (22 atoms, 2×2×2 k-mesh, bands at 1 k-point): 26 s on 32 vCPUs (AMD EPYC).", "Together these used 19 vCPU-minutes."]}}